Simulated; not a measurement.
{"formula": "FeCo3Ga2", "space_group": "P4/mmm", "property": "surface energy and work function", "of": {"face": "(0 0 1)", "terminations": ["half a plane of Ga, with Co at 1.44 Å and Fe at 2.81 Å beneath it as cut", "half a plane of Ga, with Co at 1.42 Å and Ga at 2.84 Å beneath it as cut"]}, "method": {"name": "r²SCAN on a slab", "program": "dft", "known_error": "In our r²SCAN tests on four faces of Fe and Ni, work functions were 0.25 to 1.0 eV too low, and Fe's mean surface energy matched measurement; other magnets' are untested."}, "notes": ["The slab was started in the crystal's magnetic order, and no other was tried at the face.", "The surface stress is rough: in our test on one face of a metal, it went from 0.8 to 1.9 N/m with the mesh and the thickness.", "The moments are sizes, for each element's outermost atoms, however deep those lie. Each is within a sphere whose radius is about 0.4 of its atom's shortest bond, so a change in that bond at the face changes the value by that alone.", "The cut leaves half of one plane on each side, and a face that ends in a whole plane can have very different values.", "The cut breaks 48.5 Co–Ga (2.48 to 2.49 Å), 30.3 Ga–Ga (2.84 to 2.87 Å), 12.1 Co–Co (2.86 Å) and 6.1 Fe–Ga (2.81 Å) bonds per nm², for the two new faces together.", "The slab's two sides differ, so its energy and stress are their means, and any pair of numbers is in the order of the terminations.", "The slab is bare and stoichiometric. A learned potential (PET-OMat) chose its cut and starting positions, from which r²SCAN relaxed it, with its middle held. A reconstruction may have been missed, and no other thickness was tried.", "The remaining notes are on the crystal's structure and ground state.", "r²SCAN puts the magnetic metals Cr, Fe and Co too low in energy beside many of their compounds, so one that has been made can seem unstable, most of all where that element is among its competing phases.", "r²SCAN can give a metal moments that are too large, or that the real one lacks, and can choose the wrong order."], "caution": "The crystal's structure or ground state is in some doubt; see the notes after the results.", "values": {"mean_surface_energy_J_per_m2": 2.25, "work_function_eV": [4.47, 4.44], "mean_tensile_surface_stress_averaged_over_directions_N_per_m": 1.5, "outer_atoms_move_out_from_slab_middle_A": [{"Ga": -0.2}, {"Ga": -0.23}], "moment_within_spheres_of_topmost_atoms_μB": [{"Co": 1.64, "Fe": 3.0}, {"Co": 0.23, "Fe": 3.08}], "their_moment_within_spheres_in_the_crystal_μB": [{"Co": 1.52, "Fe": 3.07}, {"Co": 0.65, "Fe": 3.07}]}, "structure": {"cell": {"a": 2.873, "c": 8.456}, "sites": [["Fe", "1a", 0, 0, 0], ["Co", "1d", 0.5, 0.5, 0.5], ["Co", "2h", 0.5, 0.5, 0.1613], ["Ga", "2g", 0, 0, 0.3319]], "relaxed_in": "r²SCAN", "starting_structure": "a calculated one from the Alexandria database", "slab": {"atoms": 24, "thickness_A": 16.9, "surface_cell": {"a": 4.06, "b": 4.06, "gamma": 90.0}}}, "ground_state": {"method": "r²SCAN", "program": "dft", "energy_above_hull_meV_per_atom": 25, "magnetic_order": "ferrimagnetic"}, "notes_on_the_results": {"notes": ["Another cut of this face gives 2.33 J/m², as the mean of its two sides.", "Another cut of this face gives 2.22 J/m².", "The remaining notes are on the crystal's structure and ground state.", "Another structure of this formula, one built by analogy with a form of TiCo₃Ga₂, in space group P-3m1, lies 18 meV per atom below the crystal."]}, "run_times": {"this_property": ["The learned potential PET-OMat, first guess at the structure, which DFT may not use (6 atoms): 6 s on 4 vCPUs (AMD EPYC).", "The learned potential PET-OMat, screening and relaxations of candidate slabs, 3 runs (at most 96 atoms): from 22 s (1 face) to 2.0 min (14 faces) on 16 vCPUs, summing to 3.3 min.", "r²SCAN relaxation in a fixed cell, 6 runs (spin-polarised, cell with vacuum): from 13 s (12 atoms, 169 k-points, 5 steps) to 11 min (48 atoms, 49 k-points, 7 steps) on 16 vCPUs, summing to 14 min.", "r²SCAN single point, 12 runs (spin-polarised): from 17 s (6 atoms, 2,888 k-points) to 6.2 min (48 atoms, 100 k-points, cell with vacuum) on 16 vCPUs (Intel Xeon), summing to 21 min.", "Together these used 10 vCPU-hours.", "These runs were for 6 cuts of its faces together."]}}